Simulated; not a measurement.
{"step": "Hf(NH3)Cl4* → HfCl4* + NH3*", "face": "HfN(100)", "about": "Part of a network of reactions for the thermal atomic layer deposition of HfN on itself. The slab was cut from the crystal at rev-vdW-DF2's lattice (a = 4.529 Å), and is 6.9 Å thick, with its lowest 50% of atoms held and Hf and N outermost. In rev-vdW-DF2 it had the lowest surface energy of 6 endings with the film's own formula, of 6 low-index faces that aren't polar, each in its smallest cell. In rev-vdW-DF2's tests of this slab with Cl, CO and an adatom, a finer k-mesh than the energies' moved an energy of adsorption by up to 0.02 eV (1.1%), a wider cell (where the site was the same) by 0.01 eV (0.6%), and more held layers by 0.07 eV (3.0%), where the percentages are of those energies' mean size. Its low work function can bring the program's warning of density in the vacuum, but 7.5 Å more vacuum moved the energies of NH₃, NH₂ and Br by at most 0.001 eV (0.1% of their binding). Vibrations are taken on a rigid slab, so by the reduced mass the stretch of a bond to one of its N, other than H's, can be a quarter or more too low.", "method": "Plane-wave PAW DFT in our DFT code. rev-vdW-DF2 made the structures and vibrations, from starts that learned potentials proposed, and r²SCAN+rVV10, optB88-vdW and RPBE are single points on those structures. optB88-vdW is close kin to rev-vdW-DF2, so their agreement shows little, and RPBE has no dispersion, so it binds large fragments too weakly. A star marks what is adsorbed. Each fragment is alone in its cell on a clean face, where a film that grows is crowded and rough. Energies are electronic, with no zero-point energy unless they say so. The slab is Hf40N40, with its lowest 40 atoms held, in a cell of 1.03 nm² by 30 Å, with a dipole correction. Its k-mesh is 2×2 shifted for structures and 3×3 for energies, which are extrapolated from a Gaussian smearing of 0.2 eV. Each energy had a search for lower electronic states. rev-vdW-DF2's also tested for a magnet, and the other methods have spin only where it found one. Wavenumbers are with the slab held still, so by the reduced mass the stretch of a bond to one of its atoms is too low, by up to about half where that atom is much the lighter. Reactants and products are each at their lowest found, and apart, from runs that aren't among those timed here. For a metal complex that any cycle doses, a whole silane, H2, O2, O3 and N2O, that is only among the forms in which it lands from the gas. Atoms count as bonded within 1.22 times the sum of their covalent radii plus 0.1 Å, and hollows of different stacking aren't told apart.", "search": "The learned potential PET-MAD began 18 scans and 40 guesses with the bonds half made, and refined the lowest, which it also tried at 24 other places. Another learned potential climbed from 32 copies of the lowest tops. DFT tried 3 of the lowest paths, and a lower one may exist. Moves between sites and conformers are taken to be faster than the step. One calculator jumped between all these structures, which is the likely cause of any warning on its trajectory's energy.", "known_errors": ["Against 15 barriers of small molecules on Ru, Rh, Ir and NiAl, derived from measurements (three are those of functionals that match molecular beams, one of them RPBE), the mean absolute error was 0.41 eV (46% of the mean size) in rev-vdW-DF2, 0.50 (55%) in r²SCAN+rVV10, 0.35 (39%) in optB88-vdW and 0.16 (18%) in RPBE. On average rev-vdW-DF2 put the 7 from the gas 0.56 eV (77%) too low, the 5 splittings on the surface 0.29 eV (31%) too low and the 3 recombinations 0.28 eV (22%) too high. In rev-vdW-DF2, 29 differences between them of over 0.2 eV (0.87 on average) were 58% off, and 86% had the right sign. So rev-vdW-DF2 missed our pass mark (0.2 eV and 25%, with differences under 50% off and 85% right in sign). RPBE met it. Trends between faces are barely tested. No measured case had a halogen, a precursor or a large ligand, or was on Mo or a silicide.", "In all 26 whole reactions that were checked against tabulated enthalpies (of metal halides, carbonyls and RuO₄), all four methods put the way from the gaseous precursor to the film too far uphill, by a mean 1.6 to 1.9 eV a molecule (47% to 57% of the mean size). Their spread doesn't show this error, and how it's shared among the steps is unknown.", "A random 162 steps were searched again on PET-MAD alone, about three times as hard and from another seed. In rev-vdW-DF2 its top was over 0.1 eV lower (about 14% of a typical barrier) in 24, and that much higher in 11. Only 10 of the lower ones were converged saddles that lead to the products, and those were at most 0.5 eV lower.", "As a test of the program alone, VASP made r²SCAN+rVV10 single points on the same structures for 1099 steps of smaller fragments without spin. Its barriers differed from our DFT code's by a mean 0.004 eV (0.6% of their mean size), and by at most 0.03."], "outcome": "In DFT a rough band between a minimum of the reactants and one of the products showed no saddle above both, so the top is the highest minimum on it.", "top_above_the_reactants_eV": {"rev-vdW-DF2": 1.15, "r²SCAN+rVV10": 1.27, "optB88-vdW": 1.19, "RPBE": 0.78, "range": "0.49 eV, 45% of their mean size (0.12 eV without RPBE)"}, "reaction_energy_eV": {"rev-vdW-DF2": 0.1, "r²SCAN+rVV10": 0.12, "optB88-vdW": 0.1, "RPBE": 0.19, "range": "0.09 eV, 71% of their mean size (0.02 eV without RPBE)", "signs": "agree"}, "rates": {"about": "By transition-state theory, at kT/h over the highest in free energy of the top and the two sides, with no tunnelling, diffusion or count of equivalent paths. Where two fragments meet, a constant is per site, and is to be multiplied by both coverages. The adsorbate's atoms vibrate harmonically on a rigid slab, with imaginary modes and those under 50 cm⁻¹ raised to that, which understates the entropy of what is loosely bound.", "°C": [200, 300, 400], "forward": {"rev-vdW-DF2_zero_point_change_to_the_top_eV": -0.09, "rev-vdW-DF2_prefactor_over_the_top_at_300_°C_per_s": "8.9e+15", "log10_rate_constant_per_s": {"rev-vdW-DF2": [4.4, 6.6, 8.1], "r²SCAN+rVV10": [3.1, 5.5, 7.2], "optB88-vdW": [4.0, 6.3, 7.9], "RPBE": [8.4, 9.9, 11.0], "range": [5.3, 4.4, 3.8], "range_without_RPBE": [1.3, 1.1, 0.9]}}, "backward": {"rev-vdW-DF2_zero_point_change_to_the_top_eV": -0.07, "rev-vdW-DF2_prefactor_over_the_top_at_300_°C_per_s": "7.4e+15", "log10_rate_constant_per_s": {"rev-vdW-DF2": [5.1, 7.2, 8.6], "r²SCAN+rVV10": [4.1, 6.3, 7.9], "optB88-vdW": [4.8, 6.9, 8.4], "RPBE": [10.2, 11.3, 12.2], "range": [6.1, 5.0, 4.3], "range_without_RPBE": [1.0, 0.9, 0.7]}}}, "in_rev-vdW-DF2": {"apart": {"Hf(NH3)Cl4*": "Hf to 4 Hf and 1 N; Cl to 1 Hf (×4)", "HfCl4*": "Hf to 4 Hf and 1 N; Cl to 1 Hf (×4)", "NH3*": "N to 1 Hf"}, "along_the_path": {"before": {"eV_against_the_top_on_the_structures_mesh": -1.15, "parting_Hf1–N6_Å": 2.4, "bonded": "Hf to 4 Hf and 1 N; Cl to 1 Hf (×4)"}, "top": {"eV_against_the_top_on_the_structures_mesh": 0.0, "parting_Hf1–N6_Å": 6.14, "bonded": "Hf to 4 Hf and 1 N; Cl to 1 Hf (×4)"}, "after": {"eV_against_the_top_on_the_structures_mesh": 0.0, "parting_Hf1–N6_Å": 6.14, "bonded": "Hf to 4 Hf and 1 N; Cl to 1 Hf (×4)"}}, "at_the_top": {"bonds_to_the_slab_Å": {"Hf1–N(s)": [2.12], "Hf1–Hf(s)": [3.17, 3.17, 3.17, 3.17], "Cl2–Hf(s)": [2.61], "Cl3–Hf(s)": [2.61], "Cl4–Hf(s)": [2.61], "Cl5–Hf(s)": [2.61]}, "own_bonds_Å": {"Hf1–Cl2": 2.5, "Hf1–Cl3": 2.5, "Hf1–Cl4": 2.5, "Hf1–Cl5": 2.5, "N6–H7": 1.02, "N6–H8": 1.02, "N6–H9": 1.02}, "bader_charge_e": -0.95, "bader_charges_e": {"Hf1": 1.85, "Cl2": -0.7, "Cl3": -0.7, "Cl4": -0.7, "Cl5": -0.7, "N6": -1.0, "H7": 0.33, "H8": 0.33, "H9": 0.33}, "work_function_eV": {"clean": 2.87, "with_it": 3.0}, "d_band_centre_of_the_bonded_atoms_when_clean_eV": 1.45, "largest_move_of_a_slab_atom_Å": 0.15, "wavenumbers_cm-1": "33i 29i 12i 19 35 52 60 60 76 117 117 137 160 174 183 183 198 262 275 276 285 1010 1618 1619 3364 3488 3489", "structure_Å": "Hf1 0.00 0.00 2.15; Cl2 2.20 -1.10 2.58; Cl3 1.10 2.21 2.58; Cl4 -1.10 -2.21 2.58; Cl5 -2.20 1.10 2.58; N6 -0.03 0.03 8.29; H7 -0.85 -0.45 8.67; H8 0.79 -0.45 8.67; H9 -0.03 0.97 8.69; Hf(s) -1.03 -2.06 -0.02; Hf(s) 1.03 2.06 -0.02; Hf(s) -2.06 1.03 -0.02; Hf(s) 2.06 -1.03 -0.02; N(s) 0.00 0.00 0.03"}}, "notes": ["Another path has a saddle in rev-vdW-DF2, at +0.63 eV from this top."], "run_times": ["a search for a fragment's poses with the learned potential PET-MAD (89 atoms): 410 s on 16 vCPUs (AMD EPYC).", "a search for a step's saddles with the learned potential PET-MAD (89 atoms): 1,360 s on 16 vCPUs (AMD EPYC).", "rev-vdW-DF2 search for a saddle and its ends in our DFT code, with the learned potential PET-MAD choosing the steps, 2 runs (89 atoms): 664 to 3,162 s each on 16 vCPUs (AMD EPYC).", "rev-vdW-DF2 relaxation of a slab in our DFT code (80 atoms): 41 s on 16 vCPUs (AMD EPYC).", "rev-vdW-DF2 single point on a slab in our DFT code, with a search for lower electronic states, 3 runs (80 to 89 atoms): 124 to 738 s each on 16 vCPUs (AMD EPYC, Intel Xeon).", "r²SCAN+rVV10 single point on a slab in our DFT code, with a search for lower electronic states, 2 runs (80 to 89 atoms): 332 to 343 s each on 16 vCPUs (Intel Xeon).", "optB88-vdW single point on a slab in our DFT code, with a search for lower electronic states, 2 runs (80 to 89 atoms): 70 to 245 s each on 16 vCPUs (AMD EPYC, Intel Xeon).", "RPBE single point on a slab in our DFT code, with a search for lower electronic states, 2 runs (80 to 89 atoms): 63 to 152 s each on 16 vCPUs (AMD EPYC, Intel Xeon).", "searches for saddles and their ends with a learned potential, and not DFT (89 atoms): 61 s on one shared H100.", "rev-vdW-DF2 force constants of an adsorbate by finite differences in our DFT code, 2 runs (89 atoms): 708 to 1,039 s each on 16 vCPUs (AMD EPYC)."]}